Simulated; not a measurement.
{"material": "amorphous Si₅₃C₃₀H₁₀N₇ at 2.502 g/cm³", "nominal_atomic_percent": {"C": 30.0, "H": 10.0, "N": 7.0, "Si": 53.0}, "how_its_cells_were_made": "Learned potentials (NEPs) cooled 6 melts of about 106 atoms (starting temperature 3300 to 3800 K) at 7.4 to 130 K/ps, at the stated density. Of several coolings of each, the amorphous one of lowest energy was annealed by the learned potential PET-MAD. The amorphous ones were 1 from NEP89 and 5 from the NEP fitted to PBEsol. VASP, in r²SCAN+rVV10 without spin, then relaxed each glass's atoms at 0 K. Springs hindered gas molecules from forming while it was hot. The density is an input. So fast a quench leaves far more dangling bonds than a real film has, and the composition may really crystallise or unmix.", "cell": "Number 6 of 6. One cell's values scatter about the glass's.", "atoms_in_the_cell": {"C": 32, "H": 11, "N": 7, "Si": 57}, "structure": {"method": "A learned potential's quench, last relaxed in r²SCAN+rVV10 by our DFT code.", "cubic_cell_side_angstrom": 11.16, "positions_angstrom": {"C": [[7.04, 10.76, 5.02], [11.0, 7.19, 3.78], [1.37, 9.65, 9.57], [6.33, 3.93, 1.65], [1.62, 5.73, 1.91], [4.84, 1.37, 9.16], [2.46, 6.49, 4.76], [3.7, 9.49, 8.1], [9.06, 4.18, 7.1], [0.81, 8.47, 6.52], [7.51, 1.78, 2.92], [7.5, 1.97, 10.74], [4.04, 7.99, 2.5], [0.05, 3.97, 4.93], [1.23, 0.12, 6.67], [4.56, 1.55, 1.21], [6.51, 3.88, 8.2], [5.27, 2.3, 4.39], [4.39, 0.56, 6.42], [10.04, 6.57, 8.06], [1.94, 9.53, 3.81], [0.34, 3.63, 8.3], [10.47, 0.95, 9.39], [1.93, 1.55, 10.44], [0.19, 8.33, 1.07], [0.15, 3.56, 0.23], [0.4, 10.97, 1.21], [2.56, 2.99, 6.18], [9.08, 9.74, 2.9], [8.89, 4.66, 10.16], [6.49, 9.84, 7.79], [2.23, 5.9, 7.66]], "H": [[9.4, 0.82, 4.46], [2.72, 5.56, 10.39], [6.94, 9.3, 10.55], [6.6, 8.44, 1.33], [2.47, 3.46, 3.45], [5.39, 7.52, 10.63], [4.22, 5.34, 2.72], [10.35, 1.85, 6.6], [9.25, 9.96, 0.13], [10.96, 2.19, 2.67], [6.31, 10.73, 1.42]], "N": [[7.91, 1.28, 7.75], [4.71, 4.89, 5.61], [5.05, 6.87, 7.27], [9.74, 5.93, 1.21], [9.54, 10.52, 6.89], [4.61, 10.76, 3.47], [4.77, 8.81, 5.33]], "Si": [[4.91, 10.97, 8.0], [1.48, 9.52, 1.82], [3.6, 9.13, 0.98], [0.43, 8.17, 10.32], [5.04, 8.6, 7.08], [0.86, 10.86, 4.67], [6.43, 8.91, 4.67], [1.34, 8.03, 4.7], [7.09, 2.84, 4.67], [9.98, 4.77, 8.68], [8.55, 6.02, 7.0], [9.73, 4.24, 0.64], [1.62, 4.2, 1.02], [0.02, 6.71, 1.95], [8.47, 0.81, 9.47], [7.33, 3.71, 9.9], [3.11, 8.81, 9.79], [3.0, 6.4, 2.92], [3.02, 1.93, 9.04], [4.87, 10.94, 1.75], [5.18, 2.7, 7.87], [1.66, 3.36, 4.68], [2.68, 2.08, 1.0], [6.29, 6.34, 10.42], [9.48, 8.32, 4.03], [5.3, 0.46, 4.85], [7.78, 7.05, 5.11], [5.56, 1.93, 10.76], [3.66, 6.14, 6.3], [8.67, 6.37, 10.97], [7.96, 2.81, 1.38], [9.51, 7.88, 9.37], [6.31, 5.14, 4.83], [0.84, 1.15, 2.45], [0.33, 2.54, 9.9], [5.99, 5.45, 2.61], [8.31, 0.13, 3.68], [5.66, 2.39, 2.56], [10.71, 0.51, 7.53], [1.79, 9.68, 7.64], [7.73, 2.89, 7.03], [0.77, 0.04, 10.47], [2.13, 3.99, 7.84], [7.76, 10.9, 6.78], [10.64, 3.48, 6.58], [10.44, 9.46, 5.81], [4.37, 3.19, 5.78], [5.44, 4.31, 11.15], [5.93, 7.82, 2.5], [6.36, 5.87, 8.06], [7.69, 9.64, 9.3], [3.8, 9.29, 3.91], [0.4, 5.77, 4.91], [2.26, 6.64, 9.46], [0.49, 6.7, 7.05], [10.07, 9.76, 1.38], [2.71, 1.23, 6.83]]}}, "density": {"method": "It's an input.", "g_per_cm3": 2.5}, "pressure": {"method": "The static pressure at that density, in r²SCAN+rVV10 by our DFT code.", "known_error": "It was within 1.5 GPa of VASP's in 19 films. It depends on the quench, and isn't a prediction of a deposited film's stress.", "gpa": -5.4}, "thermal_conductivity": {"method": "Calculated by the harmonic theory of Allen and Feldman, in r²SCAN+rVV10 without spin, by our plane-wave PAW DFT code. That relaxed the cell's atoms again at its volume, to 0.003 eV/Å, and found its force constants by perturbation theory, at 500 eV and the k-point (¼, ¼, ¼). They were interpolated to 4×4×4 wavevectors, with the long-ranged forces of the Born charges. A mode's diffusivity sums its couplings to the others by the heat flux, and we gave that sum's delta function a Gaussian's standard deviation of 1.5 meV, which is four spacings of the lower half of the modes. The modes have Bose–Einstein statistics, and the structure is frozen at every temperature. Anharmonicity, the long free paths of sound waves, any electrons' heat and a film's interfaces are left out.", "known_error": "It failed its check, and can read far too low. For 17 films of silicon nitride, silicon and carbon at room temperature, it gave a median 0.7 of the measured value, and 0.4 to 1.0 for eight in ten. It told them apart no better than one constant does. Hydrogenated silicon came out at a third of the measured value, and a bulk diamond-like carbon at under a tenth. Three carbon films read 0.8 to 1.5 at room temperature, and 0.4 to 0.9 at 100 K.", "cautions": ["Some of these results are doubtful; see the notes after them."], "at_300_k_w_per_m_k": 0.958, "along_x_y_and_z_at_300_k_w_per_m_k": [0.954, 0.987, 0.932], "by_temperature_w_per_m_k": {"100 K": 0.423, "150 K": 0.636, "200 K": 0.784, "250 K": 0.886, "300 K": 0.958, "400 K": 1.05, "500 K": 1.1, "600 K": 1.13}, "notes_on_the_results": {"cautions": ["In this cell, halving or doubling the Gaussian changes the value at 100 K by 17%."]}}, "dielectric_response": {"method": "Perturbation theory in r²SCAN+rVV10 by our DFT code, on a shifted 2×2×2 mesh, with the ions' part from the harmonic modes at Γ. One soft mode can dominate that part in a cell.", "known_error": "These weren't checked against measurements, and defect levels in a quenched cell's gap can inflate them. In 16 cells the electronic constant was a median 7% above that of a method in VASP, and the static one 11%.", "electronic_dielectric_constant": 8.86, "static_dielectric_constant": 13.3, "mean_born_charges_e": {"C": -2.76, "H": -0.72, "N": -3.2, "Si": 2.08}}, "run_times": ["r²SCAN+rVV10 relaxation, perturbation theory with a field and Allen–Feldman sums in our DFT code (107 atoms): 668 s on 16 vCPUs (AMD EPYC)."]}